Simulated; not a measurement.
{"formula": "TaPdPtCu", "space_group": "I-4m2", "property": "optical response and colour of a metal", "method": {"name": "r²SCAN", "program": "dft", "known_error": "In our tests on 21 metals, its reflectance near 633 nm missed the measured one by 4 percentage points in the median, but by 19 to 28 in copper, TiN and AuAl₂, and in an earlier test by 38 in VN."}, "notes": ["The spectrum is that of independent particles, without local fields or spin–orbit coupling. The free electrons' damping isn't calculated, but taken as 0.1 eV. The transitions between bands are smeared by 0.1 eV, and their lifetimes, which would smooth peaks and dips, are left out.", "A reflectance is a flat surface's at normal incidence, and the colour is that of its mirror reflection in daylight. They and ε are means over polarisations. The film is free-standing and has that mean ε, and the sunlight is AM1.5G. The sphere is far smaller than the wavelength, and a value for a range is a mean over photon energy. The dip is the lowest clear local minimum from 390 to 750 nm, and its place is only rough.", "r²SCAN puts the filled d bands of Cu too high, so any transitions from them begin too low, in a true metal by some tenths of an eV.", "The lowest plasmon is taken as the first energy at which ε₁ rises through zero with an ε₂ under 2, or under 5 if that zero is sharp. The strongest peak of energy loss can lie far higher. Over 8 eV ε₁ often grazes zero, so the plasmon can be many eV wide, and another zero could have counted. Its energy hasn't been tested against measurement."], "structure": {"cell": {"a": 3.899, "c": 7.704}, "sites": [["Ta", "2a", 0, 0, 0], ["Pd", "2c", 0, 0.5, 0.25], ["Pt", "2d", 0, 0.5, 0.75], ["Cu", "2b", 0, 0, 0.5]], "relaxed_in": "r²SCAN", "starting_structure": "a calculated one from the Alexandria database"}, "values": {"unscreened_plasma_energy_of_free_electrons_eV": 2.52, "least_unscreened_plasma_energy_over_polarisations_eV": 2.03, "polarisation_of_plasmon_and_onset": "across c", "lowest_plasmon_eV": 13.89, "interband_onset_eV": null, "reflectance_percent": {"450 nm": 51, "550 nm": 51, "633 nm": 49, "650 nm": 49}, "permittivity_at_633_nm": {"ε1": 13, "ε2": 20}, "dip_in_reflectance": {"wavelength_nm": 650, "reflectance_percent": 49}, "interband_ε2": {"0.5 eV": 49, "0.75 eV": 36, "1 eV": 33, "1.25 eV": 28, "1.5 eV": 24, "2 eV": 20, "3 eV": 23, "5 eV": 12}, "colour_CIELAB": {"L*": 77, "a*": -2, "b*": -1, "C*": 3}, "sunlight_absorbed_by_an_opaque_piece_percent": 47, "daylight_through_a_10_nm_film_percent": 18, "width_of_hyperbolic_range_eV": 0.0, "absorption_of_a_small_sphere_in_water_um2_per_um3": {"400 to 700 nm": 8.6, "700 to 1350 nm": 4.2}, "mean_interband_ε2_from_800_to_2500_nm": 33}, "ground_state": {"method": "r²SCAN", "program": "dft", "energy_above_hull_meV_per_atom": 16, "magnetic_order": "none"}, "notes_on_the_results": {"notes": ["The free electrons' plasma energy is 2.52 eV (2.7 across c and 2.0 along c). The plasmon is given for light polarised across c, where the crystal conducts best. That polarisation's ε₁ first rises through zero at 0.34 eV, but with an ε₂ of 59 that is too damped to count as a plasmon. The lowest zero that is sharp, or has little loss, is the plasmon at 13.89 eV.", "Up to 8 eV, the mean ε₂ of the transitions between bands has local peaks of 26 at 2.4 eV and 23 at 4.4 eV. For light polarised across c, the ε₂ of the transitions between bands is already over 1 at 0.3 eV, the lowest energy that is looked at, so no onset is given. A clear window, in which it stays under 1 just above the plasmon, is looked for only where the plasmon lies under 5 eV.", "At 633 nm, depending on the polarisation, it reflects 50% across c and 46% along c, a contrast of 4 points.", "Between 0.5 and 5 eV, a small sphere of it in water absorbs with its most prominent peak at 3.96 eV, where its cross-section for each volume is 25 μm² per μm³ and ε is −0.17 + 15i for the polarisation that absorbs most. By 5 eV that cross-section has risen further, to 42. The sphere's plasmon needs ε₁ near −3.5 and a small ε₂.", "From 3.36 eV to 3.97 eV, ε₁ is negative for one polarisation and positive for another, and that is the widest of several such stretches. But to count as hyperbolic it has to be larger in size than ε₂ in both, and no such range is 0.05 eV wide. Within that stretch it comes nearest at 3.68 eV, where ε is −3.3 + 17i across c and 5.3 + 20i along c."]}, "run_times": {"this_property": ["r²SCAN single point with independent-particle optics (4 atoms, 972 k-points, 486-point k-mesh for the optics, 69 bands, k·p interpolation between the k-points): 41 s on 4 vCPUs (AMD EPYC)."]}}